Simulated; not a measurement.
{"formula": "Ba2ZnSn3", "space_group": "Pmm2", "property": "optical response and colour of a metal", "method": {"name": "r²SCAN", "program": "dft", "known_error": "In our tests on 21 metals, its reflectance near 633 nm missed the measured one by 4 percentage points in the median, but by 19 to 28 in copper, TiN and AuAl₂, and in an earlier test by 38 in VN."}, "notes": ["The spectrum is that of independent particles, without local fields or spin–orbit coupling. The free electrons' damping isn't calculated, but taken as 0.1 eV. The transitions between bands are smeared by 0.1 eV, and their lifetimes, which would smooth peaks and dips, are left out.", "A reflectance is a flat surface's at normal incidence, and the colour is that of its mirror reflection in daylight. They and ε are means over polarisations. The film is free-standing and has that mean ε, and the sunlight is AM1.5G. The sphere is far smaller than the wavelength, and a value for a range is a mean over photon energy. The dip is the lowest clear local minimum from 390 to 750 nm, and its place is only rough.", "The lowest plasmon is taken as the first energy at which ε₁ rises through zero with an ε₂ under 2, or under 5 if that zero is sharp. The strongest peak of energy loss can lie far higher. Over 8 eV ε₁ often grazes zero, so the plasmon can be many eV wide, and another zero could have counted. Its energy hasn't been tested against measurement."], "structure": {"cell": {"a": 4.759, "b": 5.162, "c": 8.193}, "sites": [["Ba", "1a", 0, 0, 0], ["Ba", "1c", 0.5, 0, 0.4844], ["Zn", "1b", 0, 0.5, 0.6703], ["Sn", "1b", 0, 0.5, 0.3488], ["Sn", "1d", 0.5, 0.5, 0.1539], ["Sn", "1d", 0.5, 0.5, 0.8034]], "relaxed_in": "r²SCAN", "starting_structure": "a calculated one from the Alexandria database"}, "values": {"unscreened_plasma_energy_of_free_electrons_eV": 2.92, "least_unscreened_plasma_energy_over_polarisations_eV": 2.06, "polarisation_of_plasmon_and_onset": "along a", "lowest_plasmon_eV": 10.48, "interband_onset_eV": null, "reflectance_percent": {"450 nm": 41, "550 nm": 47, "633 nm": 44, "650 nm": 43}, "permittivity_at_633_nm": {"ε1": 5.2, "ε2": 19}, "dip_in_reflectance": {"wavelength_nm": 470, "reflectance_percent": 39}, "interband_ε2": {"0.5 eV": 32, "0.75 eV": 16, "1 eV": 16, "1.25 eV": 13, "1.5 eV": 15, "2 eV": 19, "3 eV": 12, "5 eV": 6.4}, "colour_CIELAB": {"L*": 74, "a*": -2, "b*": 5, "C*": 6}, "sunlight_absorbed_by_an_opaque_piece_percent": 54, "daylight_through_a_10_nm_film_percent": 28, "width_of_hyperbolic_range_eV": 0.0, "absorption_of_a_small_sphere_in_water_um2_per_um3": {"400 to 700 nm": 14, "700 to 1350 nm": 7.7}, "mean_interband_ε2_from_800_to_2500_nm": 17}, "ground_state": {"method": "r²SCAN", "program": "dft", "energy_above_hull_meV_per_atom": 41, "magnetic_order": "none"}, "notes_on_the_results": {"notes": ["The free electrons' plasma energy is 2.92 eV (3.5 along a, 2.1 along b and 3.0 along c). The plasmon is given for light polarised along a, where the crystal conducts best. That polarisation's ε₁ first rises through zero at 0.77 eV, but with an ε₂ of 15 that is too damped to count as a plasmon. The lowest zero that is sharp, or has little loss, is the plasmon at 10.48 eV.", "Up to 8 eV, the mean ε₂ of the transitions between bands has a local peak of 19 at 2.0 eV. For light polarised along a, the ε₂ of the transitions between bands is already over 1 at 0.3 eV, the lowest energy that is looked at, so no onset is given. A clear window, in which it stays under 1 just above the plasmon, is looked for only where the plasmon lies under 5 eV.", "At 633 nm, by axis, ε is 4.6 + 23i along a, 5.1 + 4.5i along b and 5.8 + 28i along c. Depending on the polarisation, it reflects 53% along a, 23% along b and 56% along c, a contrast of 33 points.", "Between 0.5 and 5 eV, a small sphere of it in water absorbs with its most prominent peak at 2.56 eV, where its cross-section for each volume is 18 μm² per μm³ and ε is −3.1 + 12i for the polarisation that absorbs most. By 5 eV that cross-section has risen further, to 87. The sphere's plasmon needs ε₁ near −3.5 and a small ε₂.", "From 2.78 eV to 5.24 eV, ε₁ is negative for one polarisation and positive for another, and that is the widest of several such stretches. But to count as hyperbolic it has to be larger in size than ε₂ in both, and no such range is 0.05 eV wide. Within that stretch it comes nearest at 3.76 eV, where ε is −4.1 + 8.9i along a, 5.2 + 7.5i along b and −6.3 + 8.3i along c.", "The remaining notes are on the crystal's structure and ground state.", "Another structure of this formula, one from Alexandria in space group Fmmm, lies 14 meV per atom below the crystal."]}, "run_times": {"this_property": ["r²SCAN single point with independent-particle optics (6 atoms, 288 k-points, 144-point k-mesh for the optics, 103 bands, k·p interpolation between the k-points): 2.4 min on 4 vCPUs (Intel Xeon)."]}}